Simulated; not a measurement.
{"material": "amorphous SiO₂/largely crystalline HfO₂ with an oxide layer of 75% Ga and 25% Nd", "family": "dipole layers between amorphous silica and largely crystalline hafnia", "design": {"dopant": "Ga", "codopant": "Nd", "share": 25}, "added_cations_1e14_per_cm2": {"Ga": 5.44, "Nd": 1.81}, "method": "Learned potentials made this structure. NEP89 quenched the two films, and PET-MAD relaxed them, and then, with every mass set to 25 u, melted the middle of the stack at 5000 K, held it at 3200 K for 4.5 ps, cooled it to 1400 K in 9 ps and then to 100 K, and relaxed it. r²SCAN in our DFT code at 500 eV (PAW, Γ point, dipole correction) then relaxed it for up to 12 steps, towards 0.12 eV/Å. Atoms tagged 0 stayed where the potentials put them, and those tagged 2 moved as one body. The undoped stacks' and crystalline oxides' values were calculated beforehand in our DFT code, with the same PAW files. A threshold shift is the vacuum step of a blank, which is the same stack with a layer of HfO₂, less this stack's. The learned potential is poor for open 4f shells, so it melted La in place of Nd, and only the DFT relaxation tells the two apart. There Nd is trivalent, with its 4f electrons held in the core, so their levels are left out of the gap.", "check_against_measurements": "This method missed its check: for six elements, differences between mean shifts were 0.32 V off, where 0.25 was allowed and predicting no change gives 0.44. That supports a large change's direction, and not its size. The other quantities are unchecked. No measured shift was compared for Ga. No measured shift was compared for Nd.", "limits": "There is no silicon channel, gate metal or fixed charge, and the layer was put at the interface by hand. The potentials have no explicit long-range electrostatics. PET-MAD's energies favour large dipoles more than r²SCAN's do, so it probably exaggerates differences between layers. The slab's free faces can set its gap. The melt's height is fixed by an assumed volume for each oxide, which the added thickness mostly repeats.", "note": "This is one small glass. Its step scatters from glass to glass by 0.6 to 1.2 V, depending on the layer, so only the mean of many is a prediction. A state's shares are as our DFT code divides it among the atoms, and another division would give other shares.", "caution": "Some of these results are doubtful; see the notes after them.", "zero_of_the_shifts": "The blank only adds HfO₂ to HfO₂, which should shift nothing, yet its vacuum step lies 0.26 ± 0.05 V from that of the stack with no layer, for an unknown cause. So the zero of these shifts is unsure by about that much, and those from the blank were mostly more negative than the measured ones. This layer's mean shift is negative from the blank and positive from the stack with no layer, so the calculation doesn't show which way it moves a threshold.", "threshold_shift_of_all_cells_V": {"mean": -0.177, "standard_error": 0.075, "cells": 128, "mean_from_the_stack_with_no_layer": 0.088}, "r2SCAN": {"vacuum_step_hafnia_less_silica_eV": -1.595, "slab_gap_eV": 4.22, "highest_filled_state_shares": {"O": 0.95, "Si": 0.02, "Hf": 0.0, "Nd": 0.01, "Ga": 0.01}, "lowest_empty_state_shares": {"O": 0.57, "Si": 0.06, "Hf": 0.09, "Nd": 0.03, "Ga": 0.24}, "threshold_shift_V": -0.024, "largest_force_left_eV_per_angstrom": 0.112, "dopants": {"Ga": {"effective_coordination_number": 3.97, "oxygen_bond_angstrom": 1.864, "share_of_its_oxygens_on_Si": 0.5, "share_of_its_oxygens_on_Hf": 0.35}, "Nd": {"effective_coordination_number": 5.25, "oxygen_bond_angstrom": 2.367, "share_of_its_oxygens_on_Si": 0.6, "share_of_its_oxygens_on_Hf": 0.2}}, "Si_O_Si_bridges": 40, "oxygens_on_one_Si": 16, "O_O_bonds": 0}, "structure_from_the_learned_potentials": {"cell_angstrom": [10.5, 10.5, 29.0], "elements": "O O O O O O Si Si O Si Si O Si Si O O O Si O O O O O Si O Si O O O O O O Si O O Si Si Si O Si O O O O Si O O O Si O O Si Si Si O Si O O O Si O Si O O O Si O O O Si O O O Hf O Hf O O Hf O O O O O Hf Hf O O O O O O Hf O Hf O O O O Hf O O O O O O Hf Hf Hf Hf O O Hf O O O Hf Hf O O O Hf O O O Hf Hf Hf O Hf O O O Hf Hf O O Hf O O O O O Hf O Nd O O Ga O O O O Ga O Ga Ga Nd O O O O Ga Ga", "tags": "01001011010111000000111110000110010111011001010100001110001000111111111121122112221212221211211211112221111212112222212221212222212112111211211111111111111111111111", "positions_angstrom": [[6.141, 8.973, 7.442], [9.64, 6.718, 11.752], [9.391, 1.949, 9.202], [10.166, 5.298, 6.396], [0.938, 7.67, 9.979], [6.963, 2.756, 8.554], [8.326, 3.213, 9.311], [0.607, 9.86, 13.307], [1.742, 6.793, 5.624], [4.629, 8.637, 10.528], [8.683, 5.002, 7.002], [8.525, 10.481, 11.222], [7.546, 3.569, 12.385], [6.915, 9.108, 19.247], [5.403, 3.307, 6.597], [3.148, 7.397, 7.801], [1.824, 9.548, 8.125], [3.17, 6.574, 6.396], [3.683, 3.306, 8.574], [4.172, 9.455, 9.191], [6.178, 9.074, 10.601], [6.063, 2.927, 12.731], [4.498, 2.49, 15.484], [3.821, 3.318, 10.232], [4.471, 7.051, 10.257], [0.199, 6.823, 6.146], [8.494, 9.266, 6.718], [4.538, 7.1, 5.668], [6.724, 8.22, 5.147], [2.366, 3.615, 10.964], [1.661, 6.014, 12.065], [7.877, 6.436, 6.781], [0.592, 8.653, 8.712], [7.477, 8.396, 12.652], [10.077, 9.801, 9.195], [8.998, 0.377, 9.698], [9.044, 8.957, 15.296], [5.134, 1.574, 12.254], [7.638, 0.006, 8.956], [7.139, 9.691, 11.745], [3.854, 1.337, 13.156], [3.407, 5.007, 6.648], [8.854, 4.558, 8.576], [1.122, 8.597, 12.348], [5.357, 8.448, 6.085], [4.394, 6.794, 14.092], [4.016, 9.436, 6.427], [6.941, 7.895, 20.365], [8.147, 7.855, 5.936], [7.968, 3.675, 6.317], [6.979, 1.038, 6.609], [7.304, 10.127, 7.43], [1.906, 4.334, 12.364], [5.455, 5.802, 10.03], [8.608, 2.572, 13.098], [4.506, 4.257, 7.563], [0.11, 7.644, 7.548], [5.345, 5.358, 8.477], [6.234, 0.391, 12.384], [3.329, 9.028, 7.876], [9.567, 7.525, 5.168], [6.842, 2.643, 6.945], [7.948, 3.526, 10.838], [1.721, 10.086, 14.493], [4.572, 1.966, 10.755], [10.12, 2.207, 13.46], [4.768, 4.533, 10.796], [3.788, 8.832, 11.913], [6.921, 6.145, 10.543], [0.606, 7.224, 11.498], [8.048, 10.139, 15.674], [0.351, 0.89, 12.736], [10.421, 3.655, 23.851], [3.43, 9.431, 18.408], [10.341, 9.005, 16.391], [10.42, 10.346, 22.326], [5.17, 9.227, 22.039], [6.999, 5.352, 20.165], [5.159, 6.849, 19.815], [5.169, 6.505, 21.84], [5.17, 3.976, 22.03], [6.918, 3.656, 23.849], [3.454, 2.759, 19.93], [8.67, 9.231, 22.033], [5.101, 1.617, 19.725], [6.92, 5.094, 22.32], [10.422, 6.462, 23.791], [10.418, 1.212, 23.803], [3.433, 5.444, 20.166], [1.669, 9.226, 22.034], [10.356, 5.457, 20.056], [1.732, 5.605, 18.237], [1.669, 7.753, 23.423], [3.476, 0.153, 20.17], [3.466, 4.393, 18.354], [8.671, 3.981, 22.037], [9.386, 0.825, 17.952], [1.754, 0.238, 18.156], [6.905, 4.713, 16.218], [10.419, 9.538, 18.519], [5.177, 1.255, 21.842], [8.67, 6.508, 21.837], [3.417, 8.902, 23.853], [6.906, 2.586, 19.816], [3.425, 7.953, 19.83], [1.573, 8.314, 18.182], [6.89, 4.22, 18.388], [1.67, 2.507, 23.428], [8.689, 6.854, 19.802], [5.169, 7.755, 23.426], [3.621, 5.118, 16.349], [5.518, 8.628, 18.545], [10.422, 5.092, 22.32], [3.42, 6.459, 23.795], [1.674, 6.503, 21.837], [10.418, 8.903, 23.85], [3.42, 10.34, 22.325], [8.594, 5.672, 16.093], [6.919, 6.462, 23.794], [6.92, 8.904, 23.852], [8.671, 1.26, 21.842], [1.787, 1.607, 19.664], [1.672, 3.974, 22.033], [3.413, 8.547, 16.476], [3.421, 3.653, 23.85], [3.421, 5.092, 22.32], [8.669, 7.758, 23.422], [5.171, 2.508, 23.424], [3.422, 1.211, 23.794], [8.845, 1.793, 19.684], [1.666, 1.254, 21.845], [10.369, 7.993, 19.936], [6.859, 0.042, 20.014], [6.92, 10.346, 22.327], [0.198, 4.205, 18.32], [10.413, 0.199, 20.194], [8.788, 3.469, 18.455], [8.67, 2.508, 23.428], [5.238, 5.625, 18.309], [0.125, 2.742, 19.922], [6.924, 1.213, 23.802], [4.749, 0.569, 17.935], [8.361, 8.79, 18.569], [1.631, 6.893, 19.731], [2.995, 4.147, 13.523], [2.488, 2.01, 14.737], [9.74, 9.29, 13.881], [8.481, 7.457, 15.29], [8.736, 1.24, 16.238], [7.522, 5.068, 13.062], [7.246, 2.145, 16.715], [1.842, 3.03, 17.988], [5.139, 3.106, 18.105], [7.837, 6.711, 12.007], [1.926, 7.346, 14.675], [1.62, 8.769, 15.854], [3.427, 6.789, 15.722], [5.193, 4.567, 14.495], [8.361, 6.027, 18.007], [10.211, 4.654, 16.404], [0.606, 3.464, 13.002], [10.125, 1.877, 15.064], [5.51, 1.756, 16.742], [3.078, 7.691, 13.129]]}, "structure_after_r2SCAN": {"cell_angstrom": [10.5, 10.5, 29.0], "elements": "O O O O O O Si Si O Si Si O Si Si O O O Si O O O O O Si O Si O O O O O O Si O O Si Si Si O Si O O O O Si O O O Si O O Si Si Si O Si O O O Si O Si O O O Si O O O Si O O O Hf O Hf O O Hf O O O O O Hf Hf O O O O O O Hf O Hf O O O O Hf O O O O O O Hf Hf Hf Hf O O Hf O O O Hf Hf O O O Hf O O O Hf Hf Hf O Hf O O O Hf Hf O O Hf O O O O O Hf O Nd O O Ga O O O O Ga O Ga Ga Nd O O O O Ga Ga", "tags": "01001011010111000000111110000110010111011001010100001110001000111111111121122112221212221211211211112221111212112222212221212222212112111211211111111111111111111111", "positions_angstrom": [[6.141, 8.973, 7.442], [9.793, 6.796, 11.865], [9.391, 1.949, 9.202], [10.166, 5.298, 6.396], [0.978, 7.718, 9.988], [6.963, 2.756, 8.554], [8.335, 3.208, 9.296], [0.84, 10.163, 13.216], [1.742, 6.793, 5.624], [4.69, 8.696, 10.519], [8.683, 5.002, 7.002], [8.553, 10.569, 11.215], [7.685, 3.635, 12.37], [7.445, 9.607, 19.011], [5.403, 3.307, 6.597], [3.148, 7.397, 7.801], [1.824, 9.548, 8.125], [3.17, 6.574, 6.396], [3.683, 3.306, 8.574], [4.172, 9.455, 9.191], [6.223, 9.166, 10.61], [6.22, 3.002, 12.778], [4.74, 2.922, 15.421], [3.924, 3.384, 10.235], [4.575, 7.092, 10.302], [0.199, 6.823, 6.146], [8.494, 9.266, 6.718], [4.538, 7.1, 5.668], [6.724, 8.22, 5.147], [2.503, 3.823, 10.948], [1.887, 6.271, 12.107], [7.877, 6.436, 6.781], [0.592, 8.653, 8.712], [7.591, 8.457, 12.606], [10.077, 9.801, 9.195], [9.006, 0.389, 9.685], [9.342, 9.34, 15.219], [5.238, 1.68, 12.318], [7.638, 0.006, 8.956], [7.19, 9.77, 11.758], [3.989, 1.493, 13.259], [3.407, 5.007, 6.648], [8.854, 4.558, 8.576], [1.206, 8.795, 12.33], [5.357, 8.448, 6.085], [4.706, 7.0, 13.852], [4.016, 9.436, 6.427], [7.464, 8.41, 20.138], [8.147, 7.855, 5.936], [7.968, 3.675, 6.317], [6.979, 1.038, 6.609], [7.304, 10.127, 7.43], [2.108, 4.564, 12.348], [5.56, 5.852, 10.007], [8.83, 2.717, 13.052], [4.506, 4.257, 7.563], [0.11, 7.644, 7.548], [5.345, 5.358, 8.477], [6.297, 0.457, 12.428], [3.329, 9.028, 7.876], [9.567, 7.525, 5.168], [6.842, 2.643, 6.945], [7.975, 3.553, 10.81], [1.95, 10.397, 14.394], [4.64, 2.038, 10.818], [10.388, 2.439, 13.314], [4.932, 4.564, 10.787], [3.816, 8.975, 11.847], [7.045, 6.235, 10.45], [0.713, 7.402, 11.546], [8.312, 10.464, 15.683], [0.627, 1.166, 12.548], [10.969, 4.198, 23.59], [3.976, 9.933, 18.104], [10.679, 9.404, 16.231], [10.967, 10.889, 22.064], [5.717, 9.77, 21.777], [7.555, 5.885, 19.912], [5.677, 7.375, 19.558], [5.717, 7.048, 21.578], [5.718, 4.519, 21.768], [7.465, 4.199, 23.587], [3.952, 3.262, 19.681], [9.217, 9.774, 21.772], [5.615, 2.121, 19.478], [7.467, 5.637, 22.058], [10.97, 7.005, 23.53], [10.965, 1.755, 23.541], [3.955, 5.974, 19.921], [2.216, 9.769, 21.773], [10.881, 5.972, 19.799], [2.243, 6.078, 17.99], [2.216, 8.296, 23.161], [3.998, 0.658, 19.91], [3.979, 4.867, 18.132], [9.218, 4.524, 21.776], [9.836, 1.277, 17.749], [2.273, 0.722, 17.863], [7.305, 5.145, 16.016], [10.91, 10.025, 18.281], [5.725, 1.798, 21.58], [9.217, 7.051, 21.575], [3.964, 9.445, 23.592], [7.419, 3.099, 19.597], [3.919, 8.465, 19.513], [2.05, 8.777, 17.809], [7.39, 4.707, 18.157], [2.217, 3.05, 23.166], [9.208, 7.342, 19.526], [5.716, 8.298, 23.164], [4.148, 5.574, 16.186], [6.055, 9.129, 18.301], [10.969, 5.635, 22.058], [3.968, 7.002, 23.534], [2.222, 7.046, 21.576], [10.965, 9.446, 23.588], [3.967, 10.883, 22.063], [9.032, 6.014, 15.819], [7.466, 7.005, 23.532], [7.468, 9.447, 23.59], [9.218, 1.803, 21.58], [2.296, 2.097, 19.392], [2.219, 4.517, 21.772], [3.962, 9.018, 16.218], [3.968, 4.196, 23.589], [3.968, 5.635, 22.059], [9.216, 8.301, 23.16], [5.719, 3.051, 23.162], [3.97, 1.754, 23.533], [9.355, 2.311, 19.446], [2.213, 1.796, 21.583], [10.916, 8.501, 19.683], [7.404, 0.551, 19.756], [7.467, 10.889, 22.065], [0.695, 4.692, 18.033], [10.975, 0.721, 19.94], [9.286, 3.931, 18.191], [9.218, 3.051, 23.167], [5.755, 6.114, 18.097], [0.652, 3.257, 19.646], [7.472, 1.756, 23.541], [5.271, 1.04, 17.712], [8.885, 9.244, 18.351], [2.146, 7.384, 19.46], [3.189, 4.358, 13.506], [2.698, 2.354, 14.794], [9.897, 9.775, 13.77], [8.852, 7.822, 15.145], [9.098, 1.578, 16.063], [7.643, 5.162, 12.973], [7.683, 2.606, 16.44], [2.342, 3.496, 17.698], [5.651, 3.583, 17.886], [7.96, 6.798, 11.923], [2.301, 7.627, 14.684], [2.016, 9.099, 15.782], [3.967, 7.251, 15.57], [5.473, 4.848, 14.342], [8.927, 6.453, 17.738], [10.7, 5.044, 16.117], [0.761, 3.771, 12.907], [10.509, 2.139, 14.918], [5.956, 2.229, 16.492], [3.218, 7.736, 13.007]]}, "notes_on_the_results": {"known_limit": "Where our DFT code holds a lanthanide's 4f shell in the core, it uses pslibrary's PAW files with an added f projector. That projector was set by agreement with VASP, so a repeat in VASP isn't wholly independent. "}, "run_times": ["melt and quench of 2 cells with the learned potential PET-MAD, 64 runs (164 atoms): 2,640 to 5,559 s each on 4 vCPUs (AMD EPYC, Intel Xeon).", "r²SCAN relaxation in our DFT code, 128 runs (164 atoms): 117 to 1,167 s each on 16 vCPUs (AMD EPYC, Intel Xeon).", "HSE06 single point in our DFT code, 4 runs (164 atoms): 481 to 775 s each on 16 vCPUs (AMD EPYC, Intel Xeon)."]}